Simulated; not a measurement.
{"formula": "SrAg2Zn3", "space_group": "P6/mmm", "property": "electric field gradients and quadrupole couplings", "method": {"name": "r²SCAN", "program": "dft", "known_error": "In our tests on 74 crystals, 83 quadrupole couplings of various elements lay typically 10% from the measured ones, and within 25% four times in five, though small ones can be far off."}, "notes": ["The gradients are for atoms at rest. Vzz is the tensor's principal value of largest size. A coupling is the size of eQVzz/h, for the isotope's tabulated quadrupole moment Q (Stone, IAEA, INDC(NDS)-0833, 2021)."], "caution": "Some of these results are doubtful; see the notes after them.", "values": {"sites": {"Sr": {"Vzz_1e21_V_per_m2": 3.78, "asymmetry": 0.0, "isotope": "87Sr", "quadrupole_coupling_size_MHz": 27.9, "highest_NQR_line_MHz": 4.65}, "Ag": {"Vzz_1e21_V_per_m2": -6.8, "asymmetry": 0.0}, "Zn": {"Vzz_1e21_V_per_m2": 4.01, "asymmetry": 0.68, "Vzz_axis": "at right angles to c", "isotope": "67Zn", "quadrupole_coupling_size_MHz": 11.8, "highest_NQR_line_MHz": 3.3}}}, "structure": {"cell": {"a": 5.524, "c": 4.443}, "sites": [["Sr", "1a", 0, 0, 0], ["Ag", "2c", "1/3", "2/3", 0], ["Zn", "3g", 0.5, 0, 0.5]], "relaxed_in": "r²SCAN", "starting_structure": "a calculated one from the Alexandria database"}, "ground_state": {"method": "r²SCAN", "program": "dft", "energy_above_hull_meV_per_atom": 20, "magnetic_order": "none"}, "notes_on_the_results": {"notes": ["At Sr and Ag, a coarser mesh of k-points may change the gradient by up to a quarter, or by 0.04 × 10²¹ V/m² where it is small."]}, "run_times": {"this_property": ["r²SCAN single point with electric field gradients (6 atoms, 4,275 k-points): 9 s on 16 vCPUs (AMD EPYC).", "r²SCAN single point with electric field gradients (6 atoms, 2,016 k-points): 21 s on 4 vCPUs (AMD EPYC).", "Together these used 3.8 vCPU-minutes."]}}